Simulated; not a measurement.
{"formula": "HfNbGa", "space_group": "P4/nmm", "property": "relaxed structure and formation energy", "method": {"name": "r²SCAN", "program": "dft", "known_error": "On alloys and other crystals with few anions or none in our tests, it missed measured formation enthalpies by 0.05 eV per atom and volumes by 1.5% on average. Its competing phases and elements may have used any of our builds. Put on one zero, their energies agreed within 0.13 meV per atom in nine of ten, but about one magnetic run in fifty ended in another state."}, "notes": ["A learned potential took the relaxation's first steps, and DFT finished it. No distortion of lower symmetry was looked for, except any that an order of spins or orbitals brings, so the crystal may be unstable against one.", "The values with spin–orbit coupling rest on a further run, with no atom moved. All the others leave it out.", "The hull is built from a list of measured and predicted phases of these elements, in the same method. Most of those were relaxed by a learned potential and then loosely by DFT, which in a few left the potential's cell as it was.", "In our tests the cohesive energies of 22 transition metals missed by 0.4 eV per atom on average, and a compound carries its elements' errors in proportion.", "The states at the Fermi level are averaged over about 0.1 eV.", "The formation energy is relative to hcp Hf, bcc Nb and α-Ga.", "Our list of phases has no other structure of this formula, so none was compared."], "caution": "Some of these results are doubtful; see the notes after them.", "structure": {"origin_choice": 2, "cell": {"a": 3.838, "c": 7.525}, "sites": [["Hf", "2c", 0.25, 0.25, 0.3585], ["Nb", "2a", 0.75, 0.25, 0], ["Ga", "2c", 0.25, 0.25, 0.7306]], "relaxed_in": "r²SCAN", "before_relaxation": {"source": "a calculated one from the Alexandria database", "space_group": "P4/nmm", "origin_choice": 2, "cell": {"a": 3.87, "c": 7.534}, "sites": [["Hf", "2c", 0.25, 0.25, 0.357], ["Nb", "2a", 0.75, 0.25, 0], ["Ga", "2c", 0.25, 0.25, 0.7293]]}}, "values": {"formation_energy_eV_per_atom": -0.445, "energy_above_hull_meV_per_atom": 32, "cohesive_energy_eV_per_atom": 5.66, "band_gap_eV": 0.0, "states_at_fermi_level_per_eV_per_atom": 0.73, "unenhanced_sommerfeld_coefficient_mJ_per_K2_per_mol_of_atoms": 1.72, "density_g_per_cm3": 10.22, "volume_Å3_per_atom": 18.48, "magnetic_order": "none", "formation_energy_with_spin_orbit_eV_per_atom": -0.445, "band_gap_with_spin_orbit_eV": 0.0, "states_at_fermi_level_with_spin_orbit_per_eV_per_atom": 0.73, "dimensions_of_bonding": 3, "is_polar": false, "nearest_neighbours_Å": {"Nb–Nb": 2.71, "Nb–Ga": 2.79, "Hf–Ga": 2.8}, "neighbours": {"Hf": "5 Ga at 2.80 Å, 4 Nb at 3.31 Å and 4 Hf at 3.45 Å", "Nb": "4 Nb at 2.71 Å, 4 Ga at 2.79 Å and 4 Hf at 3.31 Å [distorted cuboctahedron]", "Ga": "4 Nb at 2.79 Å and 5 Hf at 2.80 Å"}, "shortest_distances_of_other_pairs_Å": {"Ga–Ga": 3.84}, "lowest_mixture_of_other_formulas": [{"formula": "Hf3Nb2Ga3", "space_group": "P6_3/mcm", "share_of_atoms": 0.889, "formation_energy_eV_per_atom": -0.536, "structure_is_from": "the Materials Project"}, {"formula": "Nb", "share_of_atoms": 0.111}], "energy_above_that_mixture_meV_per_atom": 32}, "notes_on_the_results": {"notes": ["In a separate calculation of its elastic constants at 0 K, a strain lowered the structure's energy, so it came out mechanically unstable. These values are for it undistorted.", "No lower state came from starting with parallel or opposed spins."]}, "run_times": {"relaxation_and_ground_state": ["The learned potential PET-MAD, first guess at the structure, which DFT may not use (6 atoms): 11 s on 4 vCPUs (AMD EPYC).", "r²SCAN single point, 17 runs: from 7 s (6 atoms, 384 k-points, light settings) to 32 s (12 atoms, 150 k-points, spin-polarised, light settings) on 4 vCPUs (AMD EPYC), summing to 4.5 min.", "r²SCAN single point, 2 runs (12 atoms, spin-polarised, light settings): 11 s (150 k-points) and 15 s (192 k-points) on 16 vCPUs (AMD EPYC).", "r²SCAN relaxation (6 atoms, 384 k-points, 6 steps): 19 s on 4 vCPUs (AMD EPYC).", "r²SCAN relaxation (6 atoms, 810 k-points, 4 steps): 9 s on 16 vCPUs (AMD EPYC).", "r²SCAN single point with band energies (6 atoms, 384 k-points, bands at 175 k-points): 15 s on 4 vCPUs (AMD EPYC).", "r²SCAN single point with density of states (6 atoms, 216 k-points, 1,728-point k-mesh for the density of states): 17 s on 4 vCPUs (AMD EPYC).", "r²SCAN+SOC single point with density of states (6 atoms, 216 k-points, 1,728-point k-mesh for the density of states): 20 s on 16 vCPUs (AMD EPYC).", "Together these used 37 vCPU-minutes."]}}